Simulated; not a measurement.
{"layers_of": "TaCp", "formula": "TaC5H5", "series": "Only the coverage changes.", "abbreviations": {"Cp": "cyclopentadienyl, C5H5"}, "face": "Al₃Ta(110)", "about": "Part of a network of reactions for the thermal atomic layer deposition of Al3Ta on itself. The slab was cut from the crystal at rev-vdW-DF2's lattice (a = 3.846, c = 8.550 Å), and is 8.1 Å thick, with its lowest 57% of atoms held and Al outermost. In rev-vdW-DF2 it had the lowest surface energy of 23 endings of 9 low-index faces that aren't polar, each in its smallest cell, at chemical potentials midway between those of the film's equilibria with its two neighbouring solids. In rev-vdW-DF2's tests of this slab with Cl, CO and an adatom, a finer k-mesh than the energies' moved an energy of adsorption by up to 0.01 eV (0.7%), a wider cell (where the site was the same) by 0.01 eV (0.6%), and more held layers by 0.04 eV (2.3%), where the percentages are of those energies' mean size.", "method": "Plane-wave PAW DFT in our DFT code. rev-vdW-DF2 made the structures and vibrations, from starts that learned potentials proposed, and r²SCAN+rVV10, optB88-vdW and RPBE are single points on those structures. optB88-vdW is close kin to rev-vdW-DF2, so their agreement shows little. RPBE has no dispersion, so it binds large fragments too weakly, to the slab and to each other. A star marks what is adsorbed. Energies are electronic, with no zero-point energy unless they say so. PET-MAD ran with D3 dispersion. The slab is Al88Ta24, with its lowest 64 atoms held, in a cell of 1.86 nm² by 27.5 Å, with a dipole correction. Its k-mesh is 2×2 shifted for structures and 3×3 shifted for energies, which are extrapolated from a Gaussian smearing of 0.2 eV. Each energy had a search for lower electronic states. rev-vdW-DF2's also tested for a magnet, and the other methods have spin only where it found one. Each layer is the lowest that was found with every copy whole and touching the slab, and with no atom of the slab over about 1.8 Å from its site. It has to repeat with the cell, so an order that doesn't fit is missed. Copies may not come within bonding distance, of about 1.25 single bonds, except by metal, Si or B atoms, or as bare P. Nothing here tests a layer against breaking up, or against a compound of the film. The cell holds only a few copies, and some counts can't pack evenly in it. So where the binding jumps, and by how much, depends on the cell as well as on the ligand. ", "known_errors": ["Against 9 binding energies of H, O and small molecules on Ru, Rh and Ir, derived from measurements, the mean absolute error was 0.33 eV (29% of the mean size) in rev-vdW-DF2, 0.49 (43%) in r²SCAN+rVV10, 0.33 (29%) in optB88-vdW and 0.29 (25%) in RPBE. In rev-vdW-DF2, all of them were too strong. RPBE's error is mostly that of NH₃ and two alkanes, which it binds too weakly or not at all. In rev-vdW-DF2, 7 differences between them of over 0.2 eV (0.61 on average) were 25% off, and 100% had the right sign. So rev-vdW-DF2 missed our pass mark (0.2 eV and 25%, with differences under 50% off and 85% right in sign). Trends between faces are barely tested. No measured case had a halogen, a precursor or a large ligand, or was on Mo or a compound.", "Against the 7 densest layers seen in vacuum on Ru and Rh, the mean absolute error was 0.10 of a layer (17% of the mean size) in rev-vdW-DF2, 0.14 (23%) in r²SCAN+rVV10, 0.10 (17%) in optB88-vdW and 0.08 (14%) in RPBE. Ours end where one more molecule binds by under 30 kT, partly at assumed temperatures, and Cl's and Br's were 56% and 31% too dense in rev-vdW-DF2, though slow sticking may limit the measured ones. Against 2 measured falls of binding with coverage on Ru, the mean absolute error was 0.18 eV (41% of the mean size) in rev-vdW-DF2, 0.15 (34%) in r²SCAN+rVV10, 0.18 (40%) in optB88-vdW and 0.07 (16%) in RPBE. So rev-vdW-DF2 met our pass mark (20% in the layers, and 0.2 eV and 50% in the falls). No measured case was of a large ligand, or on Mo or a compound.", "For 42 random fragments and faces, a search twice as long from another seed differed by 0.010 eV a copy on average over 216 counts (4% of their mean change with coverage), and 0.24 at worst, where no atom of the slab had moved by over 0.8 Å. Where one had, it was 0.037 eV a copy on average over 69 counts (11% of their mean change with coverage), and 0.23 at worst.", "In 54 random cases with no spin in the narrower cells, VASP's r²SCAN+rVV10 gave the changes in a copy's mean energy with coverage within 0.011 eV of this program's on average (2.4% of their mean size), and 0.05 eV at worst."], "search": "At each count the learned potential PET-MAD began 64 to 112 relaxations, of ordered and random arrangements and of changes to the lowest. Another learned potential also ranked the lowest, with short anneals. DFT relaxed up to 4 of each count, and a lower one may exist.", "reaction": "Ta(solid) + 5 CH4(g) → Ta(Cp)* + 7.5 H2(g)", "how_to_read": "A further copy's energy is the mean for those added since the row before. Structures have z from the clean slab's highest atom, and leave out H. Distances between copies leave out H.", "clean_face_in_rev-vdW-DF2": {"sides_Å": [[13.84, 0.0], [-3.27, 13.44]], "repeats_of_its_smallest_cell": 8, "work_function_eV": 4.01, "highest_atoms_Å": "Ta 7.92 10.08 -1.26; Ta -1.63 6.72 -1.26; Ta 3.15 8.40 -1.26; Ta 7.42 5.04 -1.26; Ta 11.70 1.68 -1.26; Ta 2.64 3.36 -1.26; Ta 6.92 0.00 -1.26; Ta -1.13 11.76 -1.26; Al 5.79 11.76 -1.05; Al 10.06 8.40 -1.05; Al 1.01 10.08 -1.05; Al 5.28 6.72 -1.05; Al 9.56 3.36 -1.05; Al 0.50 5.04 -1.05; Al 4.78 1.68 -1.05; Al 0.00 0.00 -1.05; Al 3.40 10.92 0.00; Al 7.67 7.56 0.00; Al -1.38 9.24 0.00; Al 2.89 5.88 0.00; Al 7.17 2.52 0.00; Al 11.95 4.20 0.00; Al 2.39 0.84 0.00; Al 8.18 12.60 0.00; Al 5.54 9.24 0.00; Al 9.81 5.88 0.00; Al 0.76 7.56 0.00; Al 5.03 4.20 0.00; Al 9.31 0.84 0.00; Al 0.25 2.52 0.00; Al 1.26 12.60 0.00; Al 10.31 10.92 0.00"}, "layers": [{"copies": 1, "per_nm²": 0.5, "each_further_copy_eV": {"rev-vdW-DF2": 4.99, "r²SCAN+rVV10": 5.58, "optB88-vdW": 4.95, "RPBE": 5.99, "range": "1.04 eV, 19% of their mean size (0.63 eV without RPBE)", "signs": "agree"}, "in_rev-vdW-DF2": {"copies_by_their_bonds": {"Ta to 5 Al": 1}, "bonds_to_the_slab_Å": {"Ta–Al": "2.63 to 2.75"}, "mean_bader_charge_e": -0.42, "work_function_eV": 3.9, "largest_move_of_a_slab_atom_Å": 0.29, "structure_Å": "Ta 1.02 10.08 1.28; C -0.15 10.13 3.33; C 0.77 11.23 3.32; C 2.10 10.69 3.34; C 1.99 9.28 3.36; C 0.62 8.92 3.36"}}, {"copies": 2, "per_nm²": 1.1, "each_further_copy_eV": {"rev-vdW-DF2": 4.17, "r²SCAN+rVV10": 4.79, "optB88-vdW": 4.17, "RPBE": 5.57, "range": "1.40 eV, 30% of their mean size (0.62 eV without RPBE)", "signs": "agree"}, "mean_of_all_copies_eV": {"rev-vdW-DF2": 4.58, "r²SCAN+rVV10": 5.18, "optB88-vdW": 4.56, "RPBE": 5.78}, "in_rev-vdW-DF2": {"copies_by_their_bonds": {"Ta to 4 Al and 1 Ta": 1, "Ta to 5 Al": 1}, "bonds_to_the_slab_Å": {"Ta–Al": "2.70 to 2.94", "Ta–Ta": "2.75"}, "to_the_nearest_other_copy_Å": "2.92", "contacts_of_bonding_length_between_copies": {"Ta–Ta": 1}, "mean_bader_charge_e": -0.16, "work_function_eV": 3.73, "largest_move_of_a_slab_atom_Å": 0.27, "structure_Å": "Ta 2.49 3.52 1.42; C 2.09 3.23 3.82; C 2.86 4.42 3.67; C 2.08 5.37 2.96; C 0.83 4.76 2.66; C 0.83 3.44 3.20; Ta 4.75 1.67 1.38; C 4.25 0.75 3.56; C 5.00 1.94 3.76; C 6.31 1.73 3.22; C 6.36 0.40 2.70; C 5.09 -0.20 2.91"}}, {"copies": 3, "per_nm²": 1.6, "each_further_copy_eV": {"rev-vdW-DF2": 5.1, "r²SCAN+rVV10": 5.74, "optB88-vdW": 5.04, "RPBE": 6.15, "range": "1.11 eV, 20% of their mean size (0.70 eV without RPBE)", "signs": "agree"}, "mean_of_all_copies_eV": {"rev-vdW-DF2": 4.75, "r²SCAN+rVV10": 5.37, "optB88-vdW": 4.72, "RPBE": 5.9}, "in_rev-vdW-DF2": {"copies_by_their_bonds": {"Ta to 4 Al and 1 Ta": 2, "Ta to 5 Al": 1}, "bonds_to_the_slab_Å": {"Ta–Al": "2.70 to 2.94", "Ta–Ta": "2.71 to 2.75"}, "to_the_nearest_other_copy_Å": "2.92 to 4.98", "contacts_of_bonding_length_between_copies": {"Ta–Ta": 1}, "mean_bader_charge_e": -0.14, "work_function_eV": 3.66, "largest_move_of_a_slab_atom_Å": 0.27, "structure_Å": "Ta 2.60 3.39 1.29; C 1.71 2.60 3.42; C 3.09 2.24 3.32; C 3.86 3.44 3.30; C 2.95 4.55 3.38; C 1.63 4.02 3.44; Ta 7.77 10.24 1.42; C 6.11 11.48 2.66; C 6.12 10.16 3.21; C 7.39 9.97 3.83; C 8.15 11.16 3.67; C 7.35 12.10 2.96; Ta 10.03 8.39 1.38; C 9.55 7.49 3.57; C 10.37 6.53 2.92; C 11.65 7.13 2.70; C 11.61 8.46 3.21; C 10.31 8.67 3.76"}}, {"copies": 4, "per_nm²": 2.2, "each_further_copy_eV": {"rev-vdW-DF2": 5.01, "r²SCAN+rVV10": 5.61, "optB88-vdW": 4.93, "RPBE": 6.39, "range": "1.46 eV, 27% of their mean size (0.68 eV without RPBE)", "signs": "agree"}, "mean_of_all_copies_eV": {"rev-vdW-DF2": 4.82, "r²SCAN+rVV10": 5.43, "optB88-vdW": 4.77, "RPBE": 6.03}, "in_rev-vdW-DF2": {"copies_by_their_bonds": {"Ta to 4 Al and 1 Ta": 2, "Ta to 5 Al": 2}, "bonds_to_the_slab_Å": {"Ta–Al": "2.64 to 2.95", "Ta–Ta": "2.70 to 2.75"}, "to_the_nearest_other_copy_Å": "2.90 to 4.49", "contacts_of_bonding_length_between_copies": {"Ta–Ta": 1}, "mean_bader_charge_e": -0.26, "work_function_eV": 3.69, "largest_move_of_a_slab_atom_Å": 0.32, "structure_Å": "Ta 2.65 3.36 1.29; C 2.41 2.17 3.36; C 3.69 2.80 3.42; C 3.49 4.20 3.42; C 2.09 4.46 3.34; C 1.41 3.20 3.31; Ta 1.08 10.15 1.30; C 1.10 11.57 3.18; C 2.35 10.87 3.20; C 2.08 9.49 3.41; C 0.67 9.32 3.53; C 0.06 10.60 3.38; Ta 7.71 10.24 1.41; C 6.08 11.53 2.63; C 5.95 10.19 3.10; C 7.17 9.86 3.77; C 8.02 11.00 3.72; C 7.35 12.04 3.03; Ta 9.93 8.37 1.41; C 9.90 8.38 3.83; C 9.23 7.19 3.42; C 10.18 6.35 2.77; C 11.44 7.03 2.77; C 11.26 8.28 3.41"}}, {"copies": 5, "per_nm²": 2.7, "each_further_copy_eV": {"rev-vdW-DF2": 4.58, "r²SCAN+rVV10": 5.17, "optB88-vdW": 4.54, "RPBE": 6.34, "range": "1.80 eV, 35% of their mean size (0.63 eV without RPBE)", "signs": "agree"}, "mean_of_all_copies_eV": {"rev-vdW-DF2": 4.77, "r²SCAN+rVV10": 5.38, "optB88-vdW": 4.72, "RPBE": 6.09}, "in_rev-vdW-DF2": {"copies_by_their_bonds": {"Ta to 5 Al": 3, "Ta to 4 Al and 1 Ta": 2}, "bonds_to_the_slab_Å": {"Ta–Al": "2.63 to 2.94", "Ta–Ta": "2.75"}, "to_the_nearest_other_copy_Å": "2.90 to 3.26", "contacts_of_bonding_length_between_copies": {"Ta–Ta": 2}, "mean_bader_charge_e": -0.28, "work_function_eV": 3.64, "largest_move_of_a_slab_atom_Å": 0.3, "structure_Å": "Ta 2.44 3.58 1.41; C 2.05 3.25 3.81; C 2.62 4.55 3.66; C 1.71 5.36 2.94; C 0.58 4.56 2.62; C 0.78 3.26 3.17; Ta 1.04 10.04 1.30; C 0.81 11.21 3.31; C 2.08 10.54 3.40; C 1.83 9.14 3.42; C 0.43 8.93 3.36; C -0.21 10.21 3.28; Ta 7.66 10.23 1.40; C 6.02 11.55 2.60; C 5.82 10.20 3.02; C 6.99 9.80 3.72; C 7.90 10.89 3.75; C 7.30 11.99 3.07; Ta 9.87 8.35 1.44; C 9.64 8.20 3.85; C 9.00 7.05 3.31; C 10.00 6.25 2.69; C 11.25 6.92 2.82; C 11.03 8.12 3.55; Ta 4.79 1.86 1.44; C 4.79 1.10 3.72; C 5.06 2.50 3.77; C 6.32 2.73 3.16; C 6.84 1.47 2.75; C 5.89 0.47 3.08"}}, {"copies": 6, "per_nm²": 3.2, "each_further_copy_eV": {"rev-vdW-DF2": 5.68, "r²SCAN+rVV10": 6.29, "optB88-vdW": 5.6, "RPBE": 7.5, "range": "1.90 eV, 30% of their mean size (0.69 eV without RPBE)", "signs": "agree"}, "mean_of_all_copies_eV": {"rev-vdW-DF2": 4.92, "r²SCAN+rVV10": 5.53, "optB88-vdW": 4.87, "RPBE": 6.32}, "in_rev-vdW-DF2": {"copies_by_their_bonds": {"Ta to 5 Al": 3, "Ta to 4 Al and 1 Ta": 2, "Ta to 5 Al and 1 Ta": 1}, "bonds_to_the_slab_Å": {"Ta–Al": "2.62 to 3.19", "Ta–Ta": "2.76"}, "to_the_nearest_other_copy_Å": "2.88 to 3.27", "contacts_of_bonding_length_between_copies": {"Ta–Ta": 2}, "mean_bader_charge_e": -0.3, "work_function_eV": 3.63, "moment_of_the_cell_μB": 0.19, "largest_move_of_a_slab_atom_Å": 0.3, "structure_Å": "Ta 2.57 3.70 1.44; C 3.16 4.55 3.68; C 2.71 5.66 2.93; C 1.34 5.43 2.61; C 0.95 4.20 3.18; C 2.07 3.64 3.84; Ta 11.31 1.99 1.36; C 11.61 3.22 3.45; C 10.25 2.82 3.41; C 10.19 1.40 3.44; C 11.53 0.91 3.49; C 12.41 2.03 3.49; Ta 1.00 10.09 1.27; C 0.53 11.36 3.17; C 1.86 10.88 3.37; C 1.79 9.46 3.49; C 0.43 9.06 3.37; C -0.36 10.24 3.17; Ta 7.58 10.08 1.44; C 5.61 10.87 2.61; C 5.69 9.48 2.91; C 6.88 9.29 3.67; C 7.52 10.55 3.85; C 6.72 11.53 3.19; Ta 9.88 8.33 1.44; C 9.67 8.10 3.85; C 9.07 6.94 3.27; C 10.10 6.21 2.60; C 11.33 6.92 2.77; C 11.06 8.08 3.54; Ta 4.80 1.88 1.44; C 4.98 2.12 3.85; C 5.95 2.98 3.28; C 6.91 2.17 2.61; C 6.53 0.80 2.77; C 5.33 0.78 3.54"}}, {"copies": 7, "per_nm²": 3.8, "each_further_copy_eV": {"rev-vdW-DF2": 5.0, "r²SCAN+rVV10": 5.52, "optB88-vdW": 4.97, "RPBE": 7.32, "range": "2.35 eV, 41% of their mean size (0.55 eV without RPBE)", "signs": "agree"}, "mean_of_all_copies_eV": {"rev-vdW-DF2": 4.94, "r²SCAN+rVV10": 5.53, "optB88-vdW": 4.88, "RPBE": 6.47}, "in_rev-vdW-DF2": {"copies_by_their_bonds": {"Ta to 4 Al and 1 Ta": 3, "Ta to 5 Al": 3, "Ta to 5 Al and 1 Ta": 1}, "bonds_to_the_slab_Å": {"Ta–Al": "2.70 to 3.17", "Ta–Ta": "2.77 to 2.80"}, "to_the_nearest_other_copy_Å": "2.82 to 3.19", "contacts_of_bonding_length_between_copies": {"Ta–Ta": 3}, "mean_bader_charge_e": -0.23, "work_function_eV": 3.57, "moment_of_the_cell_μB": 0.61, "largest_move_of_a_slab_atom_Å": 0.32, "structure_Å": "Ta 2.57 3.69 1.44; C 2.03 3.42 3.85; C 3.09 4.38 3.77; C 2.62 5.51 3.06; C 1.27 5.24 2.68; C 0.91 3.96 3.18; Ta 11.22 2.03 1.40; C 11.45 3.30 3.47; C 10.07 2.97 3.32; C 9.93 1.55 3.41; C 11.23 1.00 3.59; C 12.16 2.07 3.63; Ta 0.96 10.16 1.47; C 1.27 10.66 3.88; C 2.54 10.54 3.26; C 2.67 9.19 2.80; C 1.48 8.50 3.15; C 0.63 9.40 3.81; Ta 7.60 10.07 1.45; C 5.61 10.70 2.63; C 5.95 9.41 3.14; C 7.16 9.55 3.85; C 7.58 10.91 3.78; C 6.60 11.62 3.03; Ta 9.89 8.35 1.41; C 9.94 8.39 3.81; C 9.27 7.19 3.44; C 10.20 6.36 2.76; C 11.45 7.04 2.70; C 11.28 8.30 3.34; Ta 4.80 1.87 1.41; C 5.37 0.58 3.36; C 4.91 1.85 3.81; C 5.84 2.83 3.36; C 6.86 2.16 2.62; C 6.57 0.77 2.63; Ta -1.25 11.91 1.55; C -2.91 11.61 3.34; C -1.66 11.63 4.02; C -1.09 12.92 3.85; C -1.98 13.70 3.07; C -3.09 12.89 2.75"}}, {"copies": 8, "per_nm²": 4.3, "each_further_copy_eV": {"rev-vdW-DF2": 7.02, "r²SCAN+rVV10": 7.63, "optB88-vdW": 7.02, "RPBE": 9.6, "range": "2.58 eV, 33% of their mean size (0.61 eV without RPBE)", "signs": "agree"}, "mean_of_all_copies_eV": {"rev-vdW-DF2": 5.2, "r²SCAN+rVV10": 5.79, "optB88-vdW": 5.15, "RPBE": 6.86}, "in_rev-vdW-DF2": {"copies_by_their_bonds": {"Ta to 5 Al": 4, "Ta to 5 Al and 1 Ta": 2, "Ta to 4 Al and 1 Ta": 2}, "bonds_to_the_slab_Å": {"Ta–Al": "2.75 to 3.29", "Ta–Ta": "2.78 to 2.80"}, "to_the_nearest_other_copy_Å": "2.90 to 3.03", "contacts_of_bonding_length_between_copies": {"Ta–Ta": 4}, "mean_bader_charge_e": -0.17, "work_function_eV": 3.58, "largest_move_of_a_slab_atom_Å": 0.28, "structure_Å": "Ta 2.24 3.68 1.44; C 0.91 3.24 3.48; C 2.18 3.72 3.92; C 2.32 5.07 3.49; C 1.13 5.42 2.79; C 0.27 4.31 2.78; Ta 9.61 3.31 1.45; C 10.93 3.74 3.46; C 9.64 3.28 3.88; C 9.51 1.92 3.47; C 10.70 1.56 2.79; C 11.56 2.66 2.79; Ta 1.05 10.03 1.45; C 1.09 10.00 3.88; C 2.37 10.46 3.46; C 3.01 9.39 2.79; C 2.15 8.28 2.79; C 0.95 8.64 3.47; Ta 7.52 10.40 1.44; C 5.56 11.03 2.78; C 6.19 9.97 3.48; C 7.46 10.44 3.92; C 7.60 11.79 3.49; C 6.42 12.14 2.79; Ta 9.92 8.55 1.51; C 10.44 8.98 3.86; C 9.56 7.89 3.83; C 10.22 6.81 3.17; C 11.52 7.26 2.79; C 11.65 8.61 3.22; Ta 4.64 1.83 1.51; C 4.94 0.09 3.17; C 4.28 1.16 3.83; C 5.15 2.26 3.86; C 6.36 1.88 3.22; C 6.23 0.54 2.79; Ta -1.26 11.78 1.52; C -3.10 11.83 3.17; C -1.95 11.50 3.93; C -1.07 12.59 3.89; C -1.66 13.61 3.11; C -2.92 13.13 2.65; Ta 7.29 5.06 1.52; C 6.89 6.89 3.11; C 5.64 6.41 2.65; C 5.46 5.10 3.17; C 6.60 4.77 3.93; C 7.49 5.87 3.89"}}, {"copies": 9, "per_nm²": 4.8, "each_further_copy_eV": {"rev-vdW-DF2": 10.83, "r²SCAN+rVV10": 11.93, "optB88-vdW": 10.64, "RPBE": 12.63, "range": "1.99 eV, 17% of their mean size (1.29 eV without RPBE)", "signs": "agree"}, "mean_of_all_copies_eV": {"rev-vdW-DF2": 5.82, "r²SCAN+rVV10": 6.47, "optB88-vdW": 5.76, "RPBE": 7.5}, "in_rev-vdW-DF2": {"copies_by_their_bonds": {"Ta to 5 Al and 1 Ta": 3, "Ta to 2 Al": 3, "Ta to 1 Al": 1, "Ta to 4 Al": 1, "C to 1 Al; Ta to 5 Al and 1 Ta": 1}, "bonds_to_the_slab_Å": {"C–Al": "2.33", "Ta–Al": "2.59 to 3.40", "Ta–Ta": "2.77 to 3.58"}, "to_the_nearest_other_copy_Å": "2.08 to 2.78", "contacts_of_bonding_length_between_copies": {"Ta–Ta": 8, "C–Ta": 7, "H–Ta": 2}, "mean_bader_charge_e": -0.27, "work_function_eV": 3.11, "largest_move_of_a_slab_atom_Å": 0.42, "structure_Å": "Ta 6.05 11.49 1.37; C 7.05 11.79 3.39; C 7.73 10.68 2.77; C 6.81 9.62 2.67; C 5.59 10.01 3.27; C 5.71 11.35 3.72; Ta 7.32 5.43 1.41; C 7.07 5.48 4.51; C 7.89 4.58 3.63; C 8.93 5.40 2.99; C 8.44 6.74 2.99; C 7.14 6.70 3.65; Ta -1.24 2.72 2.23; C -1.27 4.43 3.95; C -0.52 3.35 4.47; C 0.62 3.17 3.65; C 0.58 4.14 2.62; C -0.60 4.92 2.79; Ta 5.47 4.96 3.29; C 3.77 3.28 3.16; C 3.49 4.02 4.35; C 4.55 3.80 5.26; C 5.49 2.92 4.65; C 5.02 2.61 3.35; Ta -3.54 13.66 1.50; C -2.94 13.66 3.89; C -3.62 12.44 3.62; C -2.85 11.72 2.68; C -1.69 12.47 2.38; C -1.76 13.69 3.10; Ta 0.97 10.84 2.02; C 1.24 12.89 3.35; C 2.52 12.33 3.11; C 2.57 11.07 3.77; C 1.34 10.87 4.43; C 0.51 11.99 4.16; Ta -0.13 8.45 2.61; C -2.46 8.69 3.39; C -2.10 7.34 3.63; C -1.11 7.32 4.64; C -0.85 8.65 5.02; C -1.67 9.51 4.25; Ta 2.46 8.51 1.38; C 2.85 6.56 2.37; C 4.18 6.80 3.10; C 3.79 7.42 4.40; C 2.45 7.59 4.50; C 1.75 7.22 3.24; Ta 10.66 0.50 2.28; C 8.48 1.22 3.24; C 9.27 1.01 4.38; C 10.46 1.77 4.30; C 10.39 2.55 3.06; C 9.16 2.16 2.38"}}], "denser_layers": "With 10 copies PET-MAD's relaxations left no such layer: a copy rose out of contact with the slab (28 starts); two copies came within bonding distance (27 starts); a copy broke up (9 starts). DFT didn't try that count. Beyond 8 in the cell further copies bind over 3.5 eV more weakly than a lone one in rev-vdW-DF2, so those rows are forced packings. A real layer may saturate well before that.", "unevenness": "In rev-vdW-DF2 these counts lie above patches of a thinner and a denser layer: 3 (0.20 eV a cell), 4 (0.31 eV a cell), 6 (0.34 eV a cell). Either the copies gather into islands, or the cell or the search missed a lower arrangement.", "lower_structures": ["In rev-vdW-DF2, with 9 in the cell, a start in which a copy broke up ended 1.02 eV a cell lower, so that layer is at best metastable."], "whether_the_methods_agree_on_further_copies": {"margin_eV": 0.05, "on_each_member's_sign": {"agree": 9, "disagree": 0}, "on_each_pair's_order": {"agree": 28, "disagree": 6, "too_close_to_tell": 2}}, "doubts": ["Some of these results are doubtful; see the notes after them."], "notes_on_the_results": {"doubts": ["The layer of 6 had the program's warning on its electronic state: unconfirmed state.", "The layer of 7 had the program's warning on its electronic state: unconfirmed state."]}, "run_times": ["a search for a fragment's layers with the learned potential PET-MAD (222 atoms): 7,503 s on 16 vCPUs (AMD EPYC).", "anneals by molecular dynamics, and relaxations with a learned potential, and not DFT, 9 runs (123 to 211 atoms): 84 to 137 s each on one shared H100.", "relaxations with a learned potential, and not DFT, 9 runs (123 to 211 atoms): 1 to 4 s each on one shared H100.", "rev-vdW-DF2 relaxation of a slab in our DFT code, 37 runs (112 to 211 atoms): 68 to 3,485 s each on 16 vCPUs (AMD EPYC, Intel Xeon).", "a run of our DFT code that needed more memory, 5 runs (123 to 200 atoms): 216 to 600 s each on 16 vCPUs (AMD EPYC, Intel Xeon).", "rev-vdW-DF2 single point on a slab in our DFT code, with a search for lower electronic states, 8 runs (123 to 211 atoms): 281 to 1,001 s each on 32 vCPUs (AMD EPYC, Intel Xeon).", "r²SCAN+rVV10 single point on a slab in our DFT code, with a search for lower electronic states, 7 runs (112 to 200 atoms): 249 to 430 s each on 16 vCPUs (AMD EPYC, Intel Xeon).", "optB88-vdW single point on a slab in our DFT code, with a search for lower electronic states, 7 runs (112 to 200 atoms): 103 to 242 s each on 16 vCPUs (AMD EPYC, Intel Xeon).", "RPBE single point on a slab in our DFT code, with a search for lower electronic states, 7 runs (112 to 200 atoms): 89 to 132 s each on 16 vCPUs (AMD EPYC, Intel Xeon).", "rev-vdW-DF2 single point on a slab in our DFT code, with a search for lower electronic states, 3 runs (112 to 134 atoms): 42 to 936 s each on 16 vCPUs (AMD EPYC, Intel Xeon).", "r²SCAN+rVV10 single point on a slab in our DFT code, with a search for lower electronic states, 3 runs (178 to 211 atoms): 268 to 404 s each on 32 vCPUs (AMD EPYC).", "optB88-vdW single point on a slab in our DFT code, with a search for lower electronic states, 3 runs (178 to 211 atoms): 95 to 536 s each on 32 vCPUs (AMD EPYC).", "RPBE single point on a slab in our DFT code, with a search for lower electronic states, 3 runs (178 to 211 atoms): 193 to 236 s each on 32 vCPUs (AMD EPYC, Intel Xeon)."]}